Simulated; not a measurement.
{"formula": "Ti2NbTe", "space_group": "P4/mmm", "property": "plasma frequency and Fermi velocity", "method": {"name": "r²SCAN", "program": "The DFT code and BoltzTraP2 26.3.1", "known_error": "In our tests on 28 metals, its plasma frequencies missed the measured ones by 13% in the median and were mostly too high, most of all in the magnets Fe and FeSn, at 1.7 and 2.6 times the measured."}, "notes": ["BoltzTraP2 interpolated the bands from 252 irreducible k-points. The sums over the Fermi surface are at 300 K, without spin–orbit coupling. The plasma frequency is Drude's, unscreened. All electrons are taken to have one mean free path λ, which isn't calculated. Correlations that make electrons heavier are left out."], "structure": {"cell": {"a": 3.52, "c": 5.895}, "sites": [["Ti", "2g", 0, 0, 0.2415], ["Nb", "1c", 0.5, 0.5, 0], ["Te", "1d", 0.5, 0.5, 0.5]], "relaxed_in": "r²SCAN", "starting_structure": "a calculated one from the Alexandria database"}, "values": {"plasma_frequency_eV": 3.69, "rms_fermi_velocity_1e5_m_per_s": 3.82, "resistivity_times_mean_free_path_1e-16_ohm_m2": 15.6, "lowest_plasma_frequency_eV": 2.94, "highest_plasma_frequency_eV": 4.84, "resistivity_times_mean_free_path_along_best_axis_1e-16_ohm_m2": 9.54, "resistivity_times_mean_free_path_along_worst_axis_1e-16_ohm_m2": 22.8}, "ground_state": {"method": "r²SCAN", "program": "dft", "energy_above_hull_meV_per_atom": 65, "magnetic_order": "none"}, "notes_on_the_results": {"notes": ["The plasma frequency is 2.94 eV in the ab plane and 4.84 along c, with a root mean square of 3.69. On their own k-mesh, these sums have 0.65 states per eV and atom at the Fermi level.", "The resistivity times λ is 22.8 × 10⁻¹⁶ Ω m² in the ab plane and 9.54 along c, with a harmonic mean of 15.6."]}, "run_times": {"this_property": ["r²SCAN single point with band energies, 3 runs (4 atoms, 576 k-points): from 8 s (bands at 105 k-points) to 9 s (bands at 320 k-points) on 4 vCPUs (AMD EPYC), summing to 26 s.", "BoltzTraP2, band interpolation and Boltzmann transport, 2 runs (4 atoms, 4 bands): 3 s (105 irreducible k-points) and 3 s (252 irreducible k-points) on 4 vCPUs (AMD EPYC).", "Together these used 2.1 vCPU-minutes."]}}